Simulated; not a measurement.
{"formula": "CsTlMoCl6", "space_group": "P312", "property": "refractive index and optical absorption", "method": {"name": "r²SCAN+U+rVV10 by independent particles, moved to HSE06's gap, without excitons, local fields, phonons or spin–orbit coupling", "program": "dft", "known_error": "We have no test on magnets, and in our tests on 54 other crystals with direct gaps over 1.2 eV, it missed the refractive index measured below the gap by 3% on average."}, "notes": ["In a magnet one shift for all transitions is crude, and those within an ion's own shell, which colour many such crystals, are missing. With Tl, spin–orbit coupling could lower the edge by anything from almost nothing to about 1.2 eV, and no value from this spectrum is corrected for that. If p, d or f levels of Tl form a band edge, spin–orbit coupling mixes them, which can brighten a weak or forbidden transition, though not one that parity forbids, and can shrink the spread between polarisations.", "Spin–orbit coupling, which is left out, may change the gap and this spectrum.", "The onsets share the error of HSE06's gap. In our one test on a magnet of a 4d or 5d metal HSE06's gap was about 2 eV wider than the measured one, and in 44 magnetic insulators of 3d metals it missed by 0.7 eV on average.", "The remaining notes are on the crystal's structure and ground state.", "r²SCAN+U+rVV10 can choose the wrong magnetic order, or give one to a crystal that really has none."], "caution": "Some of these results are doubtful; see the notes after them.", "values": {"refractive_index_at_long_wavelengths": 1.94, "electronic_permittivity": 3.78, "refractive_index_at_589_nm": 1.91, "refractive_index_at_589_nm_by_polarisation": {"across c": 1.9, "along c": 1.91}, "birefringence_at_long_wavelengths": 0.208, "birefringence_at_589_nm": 0.008, "abbe_number": null, "onset_of_direct_absorption_at_1_per_μm_eV": 1.22, "onset_above_band_gap_eV": 0.0, "onset_of_direct_absorption_at_10_per_μm_eV": 1.27, "direct_absorption_at_589_nm_per_μm": 1.6, "efficiency_of_an_ideal_solar_cell_0.5_μm_thick_by_direct_absorption_percent": 24.3}, "structure": {"cell": {"a": 7.532, "c": 6.469}, "sites": [["Cs", "1a", 0, 0, 0], ["Tl", "1d", "1/3", "2/3", 0.5], ["Mo", "1f", "2/3", "1/3", 0.5], ["Cl", "6l", 0.4109, 0.0708, 0.7163]], "relaxed_in": "r²SCAN+U+rVV10 (U = 2.7 eV on Mo)", "starting_structure": "a calculated one from the Alexandria database"}, "ground_state": {"method": "r²SCAN+U+rVV10", "program": "dft", "energy_above_hull_meV_per_atom": 115, "magnetic_order": "antiferromagnetic", "kind_of_order_is_decided_in_this_method": false}, "notes_on_the_results": {"notes": ["Every transition is moved up by 0.47 eV, which makes the least direct gap 1.22 eV, as in HSE06. That is also its band gap.", "The transition across r²SCAN+U+rVV10's least direct gap is weak: its Kane energy 2|p|²/m is 0.16 eV, as a mean over polarisations (0.24 across c and 0.00 along c). No transition at that point up to 3.0 eV higher has a mean Kane energy of 1 eV. But absorption is strong just above that gap, so the transition across the least direct gap doesn't describe the edge.", "Some polarisation reaches 1 per μm at 1.22 eV, but from 1.63 to 1.83 eV none does, and only at 2.52 eV do they all. By axis, it is first reached at 1.22 eV across c and 2.52 eV along c. In between, the strongest absorption falls back to 0.11 per μm, at 1.78 eV.", "Up to 8 eV, the mean ε₂, smoothed by 0.1 eV, has 8 peaks, of which the lowest in energy and the most prominent are 2.4 at 1.3 eV, 1.9 at 3.4 eV, 1.8 at 4.3 eV and 5.6 at 6.9 eV.", "Light of 589 nm lies above the direct gap, so the index there is the real part of a complex one, which we haven't tested and which can change fast with the wavelength. The mean index doesn't rise from 656 nm to 486, where it is 1.88 and 1.84, so it has no Abbe number.", "Sunlight (AM1.5G) offers 39.1 mA/cm² above the band gap of 1.22 eV, of which a film 500 nm thick on a mirror, with no reflection at its front, absorbs 28.9. With only the radiative loss of a perfect absorber with that gap, a film's efficiency would be 24.3%.", "A weaker band lies below the main absorption, and the onset at 1 per μm may be either's.", "The remaining notes are on the crystal's structure and ground state.", "The magnetic order is undecided, since the lowest states are too close to rank with confidence.", "The gap depends on the order: in r²SCAN+U+rVV10 and on the same k-points, another state, with a net moment of 2.0 μB per formula unit, has a gap that is 0.14 eV narrower.", "The gap in r²SCAN+U+rVV10 may be too narrow, but a U on Mo or W can also open a gap in a crystal that is really a metal."]}, "run_times": {"this_property": ["HSE06 single point with band energies (18 atoms, 18 k-points, bands at 3 k-points, spin-polarised): 2.7 min on 16 vCPUs (Intel Xeon).", "HSE06 single point with band energies (18 atoms, 18 k-points, bands at 3 k-points, spin-polarised): 1.9 min on 32 vCPUs (Intel Xeon).", "PBEsol+U single point, 4 runs (18 atoms, 2×2×2 k-mesh, spin-polarised): 16 to 33 s each on 4 vCPUs (Intel Xeon), summing to 83 s.", "PBEsol+U search for the lowest filling of the orbitals (18 atoms, 2×2×2 k-mesh, spin-polarised, light settings): 81 s on 4 vCPUs (Intel Xeon).", "r²SCAN+U+rVV10 single point with independent-particle optics (18 atoms, 75 k-points, 196 bands, k·p interpolation between the k-points, spin-polarised): 62 s on 16 vCPUs (Intel Xeon).", "r²SCAN+U+rVV10 single point with independent-particle optics (18 atoms, 75 k-points, 1 k-point for the optics, 41 empty bands, spin-polarised): 44 s on 16 vCPUs (AMD EPYC).", "Together these used 2.4 vCPU-hours."]}}